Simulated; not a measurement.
{"formula": "NdGeBO5", "space_group": "P2_1/c", "property": "elastic stiffness", "method": {"name": "r²SCAN, from the stresses under strains of about 1% with the atoms relaxed, at 0 K", "program": "our DFT code", "known_error": "In our tests of r²SCAN on semiconductors and insulators without moments, the bulk modulus was typically 6% from the measured one (167 crystals), and the shear modulus 4%, mostly too high (57)."}, "notes": ["The constants are the independent ones, in Voigt's notation, with x along a and y in the plane of a and b.", "The first three moduli are a polycrystal's, as Hill's means of Reuss's and Voigt's bounds, and they give the sound speeds and the Debye temperature. The hydrostatic bulk modulus is a single crystal's, in the limit of zero pressure. The minimum conductivity is Cahill's estimate of what vibrations alone would carry in the same solid fully disordered, at high temperature, and isn't the crystal's.", "An elastically stable crystal can still have unstable vibrations.", "With 4f held in the core, any softening from those electrons' order or their response to a strain is left out. In our tests on 19 such crystals of trivalent lanthanides, eight of them elements, the bulk modulus was typically 4% from the measured one.", "The remaining notes are on the crystal's structure and ground state.", "Nd is calculated as trivalent, with its 4f electrons held in the core, so their moment and levels are left out. Its PAW file is pslibrary's, regenerated with an added f projector that was set by agreement with VASP.", "The gap in r²SCAN is usually too narrow, but the 4f levels that are left out, above all Pr's and Tb's, can really lie inside a wide gap, and make the real one narrower still."], "values": {"bulk_modulus_GPa": 139, "shear_modulus_GPa": 68.3, "young_modulus_GPa": 176, "poisson_ratio": 0.29, "elastically_stable": true, "elastic_constants_GPa": {"C11": 210, "C12": 99.8, "C13": 89.6, "C22": 233, "C23": 98.1, "C33": 238, "C44": 70.1, "C55": 69.0, "C66": 73.2, "C15": -13.5, "C25": -2.0, "C35": -14.3, "C46": -3.6}, "density_g_per_cm3": 5.37, "hydrostatic_bulk_modulus_GPa": 138, "bulk_modulus_bounds_GPa": [138, 140], "shear_modulus_bounds_GPa": [67.8, 68.7], "universal_anisotropy_index": 0.08, "bulk_over_shear_modulus": 2.03, "young_moduli_along_x_y_z_GPa": [155, 169, 182], "linear_compressibilities_along_x_y_z_per_TPa": [2.83, 2.11, 2.34], "longitudinal_sound_speed_km_per_s": 6.54, "transverse_sound_speed_km_per_s": 3.57, "mean_sound_speed_km_per_s": 3.98, "debye_temperature_K": 519, "minimum_lattice_thermal_conductivity_W_per_m_K": 1.5}, "structure": {"cell": {"a": 4.974, "b": 7.616, "c": 10.059, "beta": 91.95}, "sites": [["Nd", "4e", 0.0057, 0.1085, 0.18], ["Ge", "4e", 0.4728, 0.7342, 0.5757], ["B", "4e", 0.4553, 0.0963, 0.6689], ["O", "4e", 0.2239, 0.5892, 0.528], ["O", "4e", 0.266, 0.6048, 0.8113], ["O", "4e", 0.2985, 0.1596, 0.7963], ["O", "4e", 0.3323, 0.5794, 0.1495], ["O", "4e", 0.3386, 0.2142, 0.5637]], "relaxed_in": "r²SCAN", "starting_structure": "a measured one from the Crystallography Open Database"}, "ground_state": {"method": "r²SCAN", "program": "our DFT code", "energy_above_hull_meV_per_atom": 2, "magnetic_order_without_4f_moments": "none"}, "run_times": {"this_property": ["Our DFT code, r²SCAN relaxation in a fixed cell for the elastic constants, 9 runs (32 atoms, 48 k-points): from 22 s (3 steps) to 1.7 min (7 steps) on 16 vCPUs, summing to 5.6 min."]}}